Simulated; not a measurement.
{"formula": "AcAgCl4", "space_group": "C2/m", "property": "band gap", "method": {"name": "HSE06, without phonons or spin–orbit coupling, but for the values that name the coupling", "program": "dft"}, "notes": ["The change that spin–orbit coupling makes to the gap is from HSE06 made self-consistent with it.", "Coordinates of k are in the reciprocal axes of the conventional cell."], "structure": {"cell": {"a": 6.978, "b": 6.951, "c": 6.838, "beta": 99.74}, "sites": [["Ag", "2a", 0, 0, 0], ["Ac", "2d", 0, 0.5, 0.5], ["Cl", "8j", 0.2088, 0.2521, 0.2463]], "relaxed_in": "r²SCAN+rVV10", "starting_structure": "a calculated one from the Alexandria database"}, "values": {"band_gap_eV": 4.13, "gap_type": "indirect", "valence_top_at": "zone-boundary point k = (1, 0, −0.5)", "conduction_bottom_at": "Γ", "least_direct_gap_eV": 4.23, "least_direct_gap_at": "zone-boundary point k = (0, 1, 0)", "band_gap_with_spin_orbit_eV": 4.11, "least_direct_gap_with_spin_orbit_eV": 4.22}, "ground_state": {"method": "r²SCAN+rVV10", "program": "dft", "energy_above_hull_meV_per_atom": 89, "band_gap_eV": 3.07, "band_gap_with_spin_orbit_eV": 3.05, "magnetic_order": "none"}, "notes_on_the_results": {"on_the_method": {"known_error": "In our tests on ten ionic halides to which it gave 4 to 6 eV, HSE06 was 1.1 to 2.6 eV narrower than the measured band gap."}}, "run_times": {"this_property": ["HSE06 single point with band energies, 2 runs (6 atoms): 14 s (30 k-points, bands at 1 k-point) and 18 s (45 k-points, bands at 5 k-points) on 16 vCPUs (Intel Xeon).", "HSE06+SOC single point with band energies (6 atoms, 30 k-points, bands at 1 k-point): 2.9 min on 32 vCPUs (Intel Xeon).", "Together these used 1.7 vCPU-hours."]}}